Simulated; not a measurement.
{"formula": "CuSnAs2", "space_group": "I-42d", "property": "plasma frequency and Fermi velocity", "method": {"name": "r²SCAN", "program": "The DFT code and BoltzTraP2 26.3.1", "known_error": "In our tests on 28 metals, its plasma frequencies missed the measured ones by 13% in the median and were mostly too high, most of all in the magnets Fe and FeSn, at 1.7 and 2.6 times the measured."}, "notes": ["BoltzTraP2 interpolated the bands from 657 irreducible k-points. The sums over the Fermi surface are at 300 K, without spin–orbit coupling. The plasma frequency is Drude's, unscreened. All electrons are taken to have one mean free path λ, which isn't calculated. Correlations that make electrons heavier are left out."], "values": {"plasma_frequency_eV": 4.24, "rms_fermi_velocity_1e5_m_per_s": 5.28, "resistivity_times_mean_free_path_1e-16_ohm_m2": 16.2, "lowest_plasma_frequency_eV": 4.18, "highest_plasma_frequency_eV": 4.34, "resistivity_times_mean_free_path_along_best_axis_1e-16_ohm_m2": 15.9, "resistivity_times_mean_free_path_along_worst_axis_1e-16_ohm_m2": 16.4}, "structure": {"cell": {"a": 5.748, "c": 11.533}, "sites": [["Cu", "4a", 0, 0, 0], ["Sn", "4b", 0, 0, 0.5], ["As", "8d", 0.2076, 0.25, 0.125]], "relaxed_in": "r²SCAN", "starting_structure": "a calculated one from the Alexandria database"}, "ground_state": {"method": "r²SCAN", "program": "dft", "energy_above_hull_meV_per_atom": 41, "magnetic_order": "none"}, "notes_on_the_results": {"notes": ["The plasma frequency is 4.18 eV in the ab plane and 4.34 along c, with a root mean square of 4.24. On their own k-mesh, these sums have 0.59 states per eV and atom at the Fermi level.", "The resistivity times λ is 16.4 × 10⁻¹⁶ Ω m² in the ab plane and 15.9 along c, with a harmonic mean of 16.2."]}, "run_times": {"this_property": ["r²SCAN single point with band energies, 2 runs (8 atoms, 245 k-points): 19 s (bands at 46 k-points) and 30 s (bands at 105 k-points) on 4 vCPUs (AMD EPYC).", "r²SCAN single point with band energies, 5 runs (8 atoms, 245 k-points): from 17 s (bands at 278 k-points) to 34 s (bands at 657 k-points) on 16 vCPUs (AMD EPYC), summing to 2.0 min.", "BoltzTraP2, band interpolation and Boltzmann transport, 4 runs (8 atoms, 4 bands): from 4 s (278 irreducible k-points) to 6 s (657 irreducible k-points) on 4 vCPUs (Intel Xeon), summing to 20 s.", "Together these used 36 vCPU-minutes."]}}